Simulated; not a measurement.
{"step": "Mo(N(CH3)2)4(NH2)* → Mo(HN(CH3)2)(N(CH3)2)3(NH)*", "face": "β-Mo₂N(001)", "about": "Part of a network of reactions for the thermal atomic layer deposition of Mo2N on itself. The slab was cut from the crystal at rev-vdW-DF2's lattice (a = 4.244, c = 7.987 Å), and is 10.3 Å thick, with its lowest 67% of atoms held and Mo and N outermost. In rev-vdW-DF2 it had the lowest surface energy of 12 endings with the film's own formula, of 8 low-index faces that aren't polar, each in its smallest cell. In rev-vdW-DF2's tests of this slab with Cl, CO and an adatom, a finer k-mesh than the energies' moved an energy of adsorption by up to 0.03 eV (1.3%), a wider cell (where the site was the same) by 0.01 eV (0.4%), and more held layers by 0.01 eV (0.6%), where the percentages are of those energies' mean size. In rev-vdW-DF2 3.5% of the bulk crystal's phonon modes are imaginary, down to 125i cm⁻¹, so it may distort, though this slab didn't. By that functional's static energies this ending would take up more N wherever the film is stable, so a lone fragment here binds to a face that would probably be partly covered. Vibrations are taken on a rigid slab, so by the reduced mass the stretch of a bond to one of its N, other than H's, can be a quarter or more too low. The film is taken to be this form of the crystal, though it may grow in another, or be amorphous.", "method": "Plane-wave PAW DFT in our DFT code. rev-vdW-DF2 made the structures and vibrations, from starts that learned potentials proposed, and r²SCAN+rVV10, optB88-vdW and RPBE are single points on those structures. optB88-vdW is close kin to rev-vdW-DF2, so their agreement shows little, and RPBE has no dispersion, so it binds large fragments too weakly. A star marks what is adsorbed. Each fragment is alone in its cell on a clean face, where a film that grows is crowded and rough. Energies are electronic, with no zero-point energy unless they say so. The slab is Mo108N54, with its lowest 108 atoms held, in a cell of 1.62 nm² by 30 Å, with a dipole correction. Its k-mesh is 2×2 shifted for structures and 2×2 shifted for energies, which are extrapolated from a Gaussian smearing of 0.2 eV. Each energy had a search for lower electronic states. rev-vdW-DF2's also tested for a magnet, and the other methods have spin only where it found one. Wavenumbers are with the slab held still, so by the reduced mass the stretch of a bond to one of its atoms is too low, by up to about half where that atom is much the lighter. Reactants and products are each at their lowest found, and apart, from runs that aren't among those timed here. Atoms count as bonded within 1.22 times the sum of their covalent radii plus 0.1 Å, and hollows of different stacking aren't told apart.", "search": "The learned potential PET-MAD began 36 scans and 80 guesses with the bonds half made, and refined the lowest, which it also tried at 24 other places. Another learned potential climbed from 32 copies of the lowest tops. DFT tried 1 of the lowest paths, and a lower one may exist. Moves between sites and conformers are taken to be faster than the step. One calculator jumped between all these structures, which is the likely cause of any warning on its trajectory's energy.", "known_errors": ["Against 15 barriers of small molecules on Ru, Rh, Ir and NiAl, derived from measurements (three are those of functionals that match molecular beams, one of them RPBE), the mean absolute error was 0.41 eV (46% of the mean size) in rev-vdW-DF2, 0.50 (55%) in r²SCAN+rVV10, 0.35 (39%) in optB88-vdW and 0.16 (18%) in RPBE. On average rev-vdW-DF2 put the 7 from the gas 0.56 eV (77%) too low, the 5 splittings on the surface 0.29 eV (31%) too low and the 3 recombinations 0.28 eV (22%) too high. In rev-vdW-DF2, 29 differences between them of over 0.2 eV (0.87 on average) were 58% off, and 86% had the right sign. So rev-vdW-DF2 missed our pass mark (0.2 eV and 25%, with differences under 50% off and 85% right in sign). RPBE met it. Trends between faces are barely tested. No measured case had a halogen, a precursor or a large ligand, or was on Mo or a silicide.", "In all 26 whole reactions that were checked against tabulated enthalpies (of metal halides, carbonyls and RuO₄), all four methods put the way from the gaseous precursor to the film too far uphill, by a mean 1.6 to 1.9 eV a molecule (47% to 57% of the mean size). Their spread doesn't show this error, and how it's shared among the steps is unknown.", "A random 162 steps were searched again on PET-MAD alone, about three times as hard and from another seed. In rev-vdW-DF2 its top was over 0.1 eV lower (about 14% of a typical barrier) in 24, and that much higher in 11. Only 10 of the lower ones were converged saddles that lead to the products, and those were at most 0.5 eV lower.", "As a test of the program alone, VASP made r²SCAN+rVV10 single points on the same structures for 1099 steps of smaller fragments without spin. Its barriers differed from our DFT code's by a mean 0.004 eV (0.6% of their mean size), and by at most 0.03."], "outcome": "The top is a saddle that was converged on DFT's forces, with a negative curvature along its mode. DFT relaxations from its two sides gave the structures before and after it. Those could stop at 0.05 eV/Å, so either may be a shelf and no true minimum.", "top_above_the_reactants_eV": {"rev-vdW-DF2": 1.19, "r²SCAN+rVV10": 1.22, "optB88-vdW": 1.25, "RPBE": 1.28, "range": "0.09 eV, 7% of their mean size (0.06 eV without RPBE)"}, "reaction_energy_eV": {"rev-vdW-DF2": -0.38, "r²SCAN+rVV10": 0.0, "optB88-vdW": -0.37, "RPBE": -0.39, "range": "0.39 eV, 137% of their mean size (0.38 eV without RPBE)", "signs": "too near zero to tell"}, "rates": {"about": "By transition-state theory, at kT/h over the highest in free energy of the top and the two sides, with no tunnelling, diffusion or count of equivalent paths. Where two fragments meet, a constant is per site, and is to be multiplied by both coverages. The adsorbate's atoms vibrate harmonically on a rigid slab, with imaginary modes and those under 50 cm⁻¹ raised to that, which understates the entropy of what is loosely bound.", "°C": [200, 300, 400], "forward": {"rev-vdW-DF2_zero_point_change_to_the_top_eV": -0.13, "rev-vdW-DF2_prefactor_over_the_top_at_300_°C_per_s": "2.3e+12", "log10_rate_constant_per_s": {"rev-vdW-DF2": [1.1, 3.1, 4.5], "r²SCAN+rVV10": [0.8, 2.8, 4.2], "optB88-vdW": [0.4, 2.5, 4.0], "RPBE": [0.1, 2.3, 3.8], "range": [1.0, 0.8, 0.7], "range_without_RPBE": [0.7, 0.6, 0.5]}}, "backward": {"rev-vdW-DF2_zero_point_change_to_the_top_eV": -0.18, "rev-vdW-DF2_prefactor_over_the_top_at_300_°C_per_s": "3.0e+12", "log10_rate_constant_per_s": {"rev-vdW-DF2": [-2.3, 0.3, 2.1], "r²SCAN+rVV10": [1.4, 3.4, 4.8], "optB88-vdW": [-2.9, -0.2, 1.7], "RPBE": [-3.4, -0.6, 1.4], "range": [4.8, 4.0, 3.4], "range_without_RPBE": [4.3, 3.6, 3.1]}}}, "in_rev-vdW-DF2": {"apart": {"Mo(N(CH3)2)4(NH2)*": "Mo to 4 Mo; N to 1 Mo (×4)", "Mo(HN(CH3)2)(N(CH3)2)3(NH)*": "Mo to 4 Mo; N to 1 Mo (×4)"}, "along_the_path": {"before": {"eV_against_the_top_on_the_structures_mesh": -1.19, "parting_N38–H40_Å": 1.02, "forming_N33–H40_Å": 3.12, "bonded": "Mo to 4 Mo; N to 1 Mo (×4); H to 1 Mo"}, "top": {"eV_against_the_top_on_the_structures_mesh": 0.0, "parting_N38–H40_Å": 1.28, "forming_N33–H40_Å": 1.38, "bonded": "Mo to 4 Mo; N to 1 Mo (×4)"}, "after": {"eV_against_the_top_on_the_structures_mesh": -1.35, "parting_N38–H40_Å": 2.91, "forming_N33–H40_Å": 1.03, "bonded": "Mo to 4 Mo; N to 1 Mo (×4)"}}, "at_the_top": {"bonds_to_the_slab_Å": {"Mo1–Mo(s)": [2.75, 2.85, 2.9, 2.92], "N6–Mo(s)": [2.21], "N15–Mo(s)": [2.18], "N24–Mo(s)": [2.17], "N38–Mo(s)": [2.09]}, "own_bonds_Å": {"Mo1–N6": 2.29, "C2–N6": 1.48, "N6–C7": 1.47, "Mo1–N15": 2.29, "C11–N15": 1.47, "N15–C16": 1.47, "Mo1–N24": 2.45, "C20–N24": 1.48, "N24–C25": 1.47, "Mo1–N33": 2.24, "C29–N33": 1.46, "N33–C34": 1.46, "Mo1–N38": 2.1, "Mo1–H40": 2.11, "N38–H40": 1.28}, "bader_charge_e": -1.2, "bader_charges_e": {"Mo1": 1.29, "C2": 0.3, "N6": -1.08, "C7": 0.3, "C11": 0.27, "N15": -1.04, "C16": 0.29, "C20": 0.26, "N24": -1.04, "C25": 0.32, "C29": 0.34, "N33": -1.07, "C34": 0.34, "N38": -1.23}, "work_function_eV": {"clean": 4.16, "with_it": 3.4}, "d_band_centre_of_the_bonded_atoms_when_clean_eV": -0.31, "moment_of_the_cell_μB": 0.83, "largest_move_of_a_slab_atom_Å": 0.18, "wavenumbers_cm-1": "1437i 71 80 88 101 116 132 134 142 147 166 171 191 206 215 224 236 240 251 256 269 280 286 300 305 313 314 332 346 352 375 380 396 454 462 474 489 495 514 529 539 553 562 634 788 877 882 891 930 981 983 985 1025 1032 1038 1051 1063 1063 1072 1079 1088 1092 1108 1115 1146 1158 1162 1173 1199 1329 1340 1353 1361 1367 1382 1387 1397 1405 1406 1413 1418 1423 1426 1428 1432 1438 1441 1448 1450 1453 1460 1466 1482 1493 1565 2559 2695 2701 2765 2791 2808 2850 2858 2867 2874 2880 2893 2894 2906 2911 2924 2925 2991 3043 3081 3089 3104 3126 3146 3329", "structure_Å": "Mo1 0.00 0.00 1.77; C2 0.97 2.62 2.96; H3 1.61 3.44 2.55; H4 1.59 1.75 3.18; H5 0.56 2.97 3.92; N6 -0.13 2.27 2.04; C7 -1.13 3.31 2.36; H8 -1.54 3.18 3.38; H9 -0.66 4.31 2.30; H10 -2.02 3.31 1.69; C11 -3.23 0.88 2.34; H12 -2.90 1.88 2.10; H13 -3.44 0.83 3.42; H14 -4.22 0.68 1.85; N15 -2.28 -0.16 1.91; C16 -2.83 -1.40 2.49; H17 -3.87 -1.57 2.11; H18 -2.92 -1.30 3.59; H19 -2.22 -2.27 2.26; C20 3.41 0.88 2.34; H21 4.42 0.61 1.96; H22 3.49 0.92 3.45; H23 3.15 1.89 2.00; N24 2.44 -0.15 1.90; C25 3.08 -1.38 2.38; H26 3.34 -1.32 3.45; H27 4.08 -1.52 1.87; H28 2.49 -2.29 2.20; C29 -0.97 0.29 4.80; H30 -1.44 -0.31 5.61; H31 -0.37 1.08 5.29; H32 -1.76 0.79 4.23; N33 -0.13 -0.54 3.94; C34 0.98 -1.03 4.74; H35 0.61 -1.40 5.72; H36 1.73 -0.24 4.96; H37 1.49 -1.87 4.25; N38 0.00 -2.09 1.98; H39 0.79 -2.65 2.31; H40 -0.41 -1.59 3.09; Mo(s) -2.07 -0.11 -0.26; Mo(s) 2.12 -0.12 -0.25; Mo(s) -0.03 -2.13 -0.12; Mo(s) 0.07 1.98 -0.15"}}, "doubts": ["Some of these results are doubtful; see the notes after them."], "notes_on_the_results": {"doubts": ["Mo(N(CH3)2)4(NH2)* has a moment in r²SCAN+rVV10 that differs from rev-vdW-DF2's by over 2 μB, so that energy may include the slab's own magnetism.", "The top has a moment in r²SCAN+rVV10 that differs from rev-vdW-DF2's by over 2 μB, so that energy may include the slab's own magnetism."]}, "run_times": ["a search for a fragment's poses with the learned potential PET-MAD (202 atoms): 3,768 s on 16 vCPUs (AMD EPYC).", "a search for a step's saddles with the learned potential PET-MAD (202 atoms): 4,676 s on 16 vCPUs (AMD EPYC).", "a run of our DFT code that needed more memory (202 atoms): 727 s on 16 vCPUs (AMD EPYC).", "rev-vdW-DF2 search for a saddle and its ends in our DFT code, with the learned potential PET-MAD choosing the steps (202 atoms): 2,094 s on 32 vCPUs (AMD EPYC).", "rev-vdW-DF2 relaxation of a slab in our DFT code (162 atoms): 446 s on 16 vCPUs (Intel Xeon).", "rev-vdW-DF2 single point on a slab in our DFT code, with a search for lower electronic states, 3 runs (162 to 202 atoms): 199 to 1,258 s each on 16 vCPUs (AMD EPYC, Intel Xeon).", "r²SCAN+rVV10 single point on a slab in our DFT code, with a search for lower electronic states, 2 runs (162 to 202 atoms): 519 to 4,709 s each on 16 vCPUs (Intel Xeon).", "optB88-vdW single point on a slab in our DFT code, with a search for lower electronic states, 2 runs (162 to 202 atoms): 121 to 468 s each on 16 vCPUs (AMD EPYC).", "RPBE single point on a slab in our DFT code, with a search for lower electronic states, 2 runs (162 to 202 atoms): 101 to 770 s each on 16 vCPUs (Intel Xeon).", "searches for saddles and their ends with a learned potential, and not DFT (202 atoms): 28 s on one shared H100.", "rev-vdW-DF2 force constants of an adsorbate by finite differences in our DFT code, 7 runs (202 atoms): 4,262 to 9,733 s each on 16 vCPUs (AMD EPYC, Intel Xeon)."]}